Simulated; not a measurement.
{"step": "cyclo[CH(SiH2)CHCHCHCH]* → cyclo[CH(SiH)CHCHCHCH]* + H*", "face": "IrSi(011)", "about": "Part of a network of reactions for the thermal atomic layer deposition of IrSi on itself. The slab was cut from the crystal at rev-vdW-DF2's lattice (a = 5.556, b = 3.295, c = 6.265 Å), and is 7.4 Å thick, with its lowest 50% of atoms held and Si outermost. In rev-vdW-DF2 it had the lowest surface energy, by only 1 to 3%, of 38 endings of 9 low-index faces that aren't polar, each in its smallest cell, at chemical potentials midway between those of the film's equilibria with its two neighbouring solids. In rev-vdW-DF2's tests of this slab with Cl, CO and an adatom, a finer k-mesh than the energies' moved an energy of adsorption by up to 0.03 eV (1.6%), and more held layers by 0.07 eV (4.1%), where the percentages are of those energies' mean size.", "method": "Plane-wave PAW DFT in our DFT code. rev-vdW-DF2 made the structures and vibrations, from starts that learned potentials proposed, and r²SCAN+rVV10, optB88-vdW and RPBE are single points on those structures. optB88-vdW is close kin to rev-vdW-DF2, so their agreement shows little, and RPBE has no dispersion, so it binds large fragments too weakly. A star marks what is adsorbed. Each fragment is alone in its cell on a clean face, where a film that grows is crowded and rough. Energies are electronic, with no zero-point energy unless they say so. The slab is Ir48Si48, with its lowest 48 atoms held, in a cell of 1.57 nm² by 25 Å, with a dipole correction. Its k-mesh is 2×2 shifted for structures and 2×2 shifted for energies, which are extrapolated from a Gaussian smearing of 0.2 eV. Each energy had a search for lower electronic states. rev-vdW-DF2's also tested for a magnet, and the other methods have spin only where it found one. Wavenumbers are with the slab held still, so by the reduced mass the stretch of a bond to one of its atoms is too low, by up to about half where that atom is much the lighter. Reactants and products are each at their lowest found, and apart, from runs that aren't among those timed here. Atoms count as bonded within 1.22 times the sum of their covalent radii plus 0.1 Å, and hollows of different stacking aren't told apart.", "search": "The learned potential PET-MAD began 18 scans and 40 guesses with the bonds half made, and refined the lowest, which it also tried at 24 other places. Another learned potential climbed from 32 copies of the lowest tops. DFT tried 3 of the lowest paths, and a lower one may exist. Moves between sites and conformers are taken to be faster than the step. One calculator jumped between all these structures, which is the likely cause of any warning on its trajectory's energy.", "known_errors": ["Against 15 barriers of small molecules on Ru, Rh, Ir and NiAl, derived from measurements (three are those of functionals that match molecular beams, one of them RPBE), the mean absolute error was 0.41 eV (46% of the mean size) in rev-vdW-DF2, 0.50 (55%) in r²SCAN+rVV10, 0.35 (39%) in optB88-vdW and 0.16 (18%) in RPBE. On average rev-vdW-DF2 put the 7 from the gas 0.56 eV (77%) too low, the 5 splittings on the surface 0.29 eV (31%) too low and the 3 recombinations 0.28 eV (22%) too high. In rev-vdW-DF2, 29 differences between them of over 0.2 eV (0.87 on average) were 58% off, and 86% had the right sign. So rev-vdW-DF2 missed our pass mark (0.2 eV and 25%, with differences under 50% off and 85% right in sign). RPBE met it. Trends between faces are barely tested. No measured case had a halogen, a precursor or a large ligand, or was on Mo or a silicide.", "A random 162 steps were searched again on PET-MAD alone, about three times as hard and from another seed. In rev-vdW-DF2 its top was over 0.1 eV lower (about 14% of a typical barrier) in 24, and that much higher in 11. Only 10 of the lower ones were converged saddles that lead to the products, and those were at most 0.5 eV lower.", "As a test of the program alone, VASP made r²SCAN+rVV10 single points on the same structures for 1099 steps of smaller fragments without spin. Its barriers differed from our DFT code's by a mean 0.004 eV (0.6% of their mean size), and by at most 0.03."], "outcome": "The top is a saddle that was converged on DFT's forces, with a negative curvature along its mode. DFT relaxations from its two sides gave the structures before and after it. Those could stop at 0.05 eV/Å, so either may be a shelf and no true minimum.", "top_above_the_reactants_eV": {"rev-vdW-DF2": 0.22, "r²SCAN+rVV10": 0.22, "optB88-vdW": 0.21, "RPBE": 0.11, "range": "0.11 eV, 58% of their mean size (0.01 eV without RPBE)"}, "reaction_energy_eV": {"rev-vdW-DF2": -0.04, "r²SCAN+rVV10": -0.09, "optB88-vdW": 0.01, "RPBE": -0.04, "range": "0.10 eV, of values near zero (0.10 eV without RPBE)", "signs": "too near zero to tell"}, "rates": {"about": "By transition-state theory, at kT/h over the highest in free energy of the top and the two sides, with no tunnelling, diffusion or count of equivalent paths. Where two fragments meet, a constant is per site, and is to be multiplied by both coverages. The adsorbate's atoms vibrate harmonically on a rigid slab, with imaginary modes and those under 50 cm⁻¹ raised to that, which understates the entropy of what is loosely bound.", "°C": [200, 300, 400], "forward": {"rev-vdW-DF2_zero_point_change_to_the_top_eV": -0.04, "rev-vdW-DF2_prefactor_over_the_top_at_300_°C_per_s": "1.8e+13", "log10_rate_constant_per_s": {"rev-vdW-DF2": [11.3, 11.7, 12.0], "r²SCAN+rVV10": [11.3, 11.7, 12.0], "optB88-vdW": [11.4, 11.8, 12.0], "RPBE": [12.4, 12.6, 12.8], "range": [1.1, 0.9, 0.8], "range_without_RPBE": [0.1, 0.1, 0.0]}}, "backward": {"rev-vdW-DF2_zero_point_change_to_the_top_eV": -0.03, "rev-vdW-DF2_prefactor_over_the_top_at_300_°C_per_s": "8.7e+12", "log10_rate_constant_per_s": {"rev-vdW-DF2": [10.5, 10.9, 11.3], "r²SCAN+rVV10": [9.9, 10.4, 10.8], "optB88-vdW": [11.0, 11.4, 11.6], "RPBE": [11.5, 11.8, 12.0], "range": [1.6, 1.4, 1.2], "range_without_RPBE": [1.1, 1.0, 0.8]}}}, "in_rev-vdW-DF2": {"apart": {"cyclo[CH(SiH2)CHCHCHCH]*": "Si to 2 Ir; H to 1 Ir; C to 1 Si (×2); C to 1 Ir", "H*": "H to 1 Ir", "cyclo[CH(SiH)CHCHCHCH]*": "Si to 2 Ir; C to 1 Si (×2); C to 1 Ir"}, "along_the_path": {"before": {"eV_against_the_top_on_the_structures_mesh": -0.02, "parting_Si1–H2_Å": 1.7, "bonded": "Si to 2 Ir and 1 Si; H to 1 Ir; C to 1 Si (×2)"}, "top": {"eV_against_the_top_on_the_structures_mesh": 0.0, "parting_Si1–H2_Å": 1.98, "bonded": "Si to 2 Ir and 1 Si; H to 1 Ir; C to 1 Si (×2)"}, "after": {"eV_against_the_top_on_the_structures_mesh": -0.15, "parting_Si1–H2_Å": 2.72, "bonded": "Si to 2 Ir and 1 Si; H to 2 Ir; C to 1 Si (×2)"}}, "at_the_top": {"bonds_to_the_slab_Å": {"Si1–Ir(s)": [2.35, 2.58], "Si1–Si(s)": [2.77], "H2–Ir(s)": [1.66], "C6–Si(s)": [1.96], "C12–Si(s)": [1.92]}, "own_bonds_Å": {"Si1–H3": 1.5, "Si1–C4": 1.93, "C4–C6": 1.57, "C6–C8": 1.5, "C8–C10": 1.37, "C4–C12": 1.56, "C10–C12": 1.51}, "bader_charge_e": -0.57, "bader_charges_e": {"Si1": 1.99, "C4": -0.61, "C6": -0.56, "C8": -0.07, "C10": -0.07, "C12": -0.6}, "work_function_eV": {"clean": 4.95, "with_it": 4.49}, "d_band_centre_of_the_bonded_atoms_when_clean_eV": -2.11, "largest_move_of_a_slab_atom_Å": 0.36, "wavenumbers_cm-1": "140i 93 140 189 227 289 331 347 364 397 501 613 626 650 717 741 756 779 859 889 894 950 978 1002 1009 1079 1090 1146 1213 1222 1301 1489 1857 2071 2935 2970 2989 3084 3102", "structure_Å": "Si1 0.00 0.00 1.16; H2 1.12 1.63 1.24; H3 1.13 -0.65 1.90; C4 -1.53 0.16 2.33; H5 -1.22 0.13 3.38; C6 -2.64 -0.93 2.08; H7 -2.64 -1.73 2.83; C8 -3.91 -0.12 2.04; H9 -4.90 -0.58 2.04; C10 -3.67 1.22 1.92; H11 -4.44 1.99 1.90; C12 -2.20 1.53 2.01; H13 -1.94 2.32 2.74; Ir(s) -0.93 -0.45 -0.95; Ir(s) 0.67 2.01 -0.31; Si(s) -1.71 1.96 0.21; Si(s) -2.75 -1.57 0.23"}}, "run_times": ["a search for a fragment's poses with the learned potential PET-MAD (109 atoms): 583 s on 16 vCPUs (AMD EPYC).", "a search for a step's saddles with the learned potential PET-MAD (109 atoms): 1,255 s on 16 vCPUs (AMD EPYC).", "rev-vdW-DF2 search for a saddle and its ends in our DFT code, with the learned potential PET-MAD choosing the steps, 2 runs (109 atoms): 609 to 1,293 s each on 16 vCPUs (AMD EPYC).", "rev-vdW-DF2 relaxation of a slab in our DFT code (96 atoms): 55 s on 16 vCPUs (AMD EPYC).", "rev-vdW-DF2 single point on a slab in our DFT code, with a search for lower electronic states, 3 runs (96 to 109 atoms): 29 to 266 s each on 16 vCPUs (AMD EPYC).", "r²SCAN+rVV10 single point on a slab in our DFT code, with a search for lower electronic states, 2 runs (96 to 109 atoms): 116 to 159 s each on 16 vCPUs (AMD EPYC).", "optB88-vdW single point on a slab in our DFT code, with a search for lower electronic states, 2 runs (96 to 109 atoms): 31 to 47 s each on 16 vCPUs (AMD EPYC).", "RPBE single point on a slab in our DFT code, with a search for lower electronic states, 2 runs (96 to 109 atoms): 21 to 34 s each on 16 vCPUs (AMD EPYC).", "searches for saddles and their ends with a learned potential, and not DFT (109 atoms): 32 s on one shared H100.", "rev-vdW-DF2 force constants of an adsorbate by finite differences in our DFT code, 3 runs (109 atoms): 449 to 2,132 s each on 16 vCPUs (AMD EPYC, Intel Xeon)."]}